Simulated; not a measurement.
{"formula": "C12H11BrN2O2", "space_group": "P-1", "property": "refractive index and optical absorption", "method": {"name": "r²SCAN+rVV10 by independent particles, moved to HSE06's gap, without excitons, local fields, phonons or spin–orbit coupling", "program": "dft", "known_error": "In our tests on three crystals of molecules or rare-gas atoms the refractive index was 6 to 9% too high, partly because their relaxed cells are denser than the measured ones."}, "notes": ["Local fields, which are strong in a molecule or a molecular ion, would lower the index most along its bonds, and can halve the birefringence, though they hardly changed a carbonate's.", "The onsets rest on HSE06's gap, which is too narrow in such crystals, and leave out excitons, which lower a real edge and so take back much of that error, or reverse it. In our two tests, that gap lay 0.3 and 0.4 eV above the measured edge of absorption.", "Coordinates of k are in the reciprocal axes of the conventional cell.", "The remaining notes are on the crystal's structure and ground state.", "In a crystal of molecules, the gap in r²SCAN+rVV10 was typically 35 to 45% narrower than by G₀W₀ in our tests."], "values": {"refractive_index_at_long_wavelengths": 1.81, "electronic_permittivity": 3.34, "refractive_index_at_589_nm": 1.89, "refractive_index_at_589_nm_by_polarisation": {"at 21° from b": 1.54, "perpendicular to the bc plane": 1.84, "at 29° from c": 2.29}, "birefringence_at_long_wavelengths": 0.595, "birefringence_at_589_nm": 0.75, "abbe_number": 12, "onset_of_direct_absorption_at_1_per_μm_eV": 3.41, "onset_above_band_gap_eV": 0.01, "onset_of_direct_absorption_at_10_per_μm_eV": 3.47, "direct_absorption_at_589_nm_per_μm": 0, "efficiency_of_an_ideal_solar_cell_0.5_μm_thick_by_direct_absorption_percent": 1.7}, "structure": {"cell": {"a": 7.332, "b": 7.117, "c": 11.886, "alpha": 81.78, "beta": 88.15, "gamma": 68.72}, "sites": [["C", "2i", 0.0184, 0.2375, 0.0274], ["C", "2i", 0.0579, 0.1272, 0.1354], ["C", "2i", 0.0898, 0.9178, 0.803], ["C", "2i", 0.1035, 0.1764, 0.5106], ["C", "2i", 0.1008, 0.6937, 0.5132], ["C", "2i", 0.162, 0.0502, 0.6133], ["C", "2i", 0.1694, 0.6984, 0.0188], ["C", "2i", 0.2447, 0.1656, 0.4264], ["C", "2i", 0.2787, 0.851, 0.8495], ["C", "2i", 0.318, 0.7414, 0.958], ["C", "2i", 0.3325, 0.3463, 0.7642], ["C", "2i", 0.3329, 0.4572, 0.6465], ["H", "2i", 0.1045, 0.8786, 0.323], ["H", "2i", 0.1325, 0.2736, 0.9797], ["H", "2i", 0.2029, 0.0791, 0.1735], ["H", "2i", 0.2325, 0.2637, 0.7678], ["H", "2i", 0.2869, 0.4526, 0.8264], ["H", "2i", 0.3159, 0.9568, 0.6278], ["H", "2i", 0.3958, 0.8827, 0.8025], ["H", "2i", 0.3877, 0.3543, 0.5832], ["H", "2i", 0.4213, 0.553, 0.6419], ["H", "2i", 0.4639, 0.6905, 0.9949], ["H", "2i", 0.48, 0.238, 0.7871], ["O", "2i", 0.1308, 0.5863, 0.6171], ["O", "2i", 0.2323, 0.6857, 0.4456], ["N", "2i", 0.0394, 0.0342, 0.6954], ["N", "2i", 0.362, 0.1518, 0.3568], ["Br", "2i", 0.2232, 0.5483, 0.167]], "relaxed_in": "r²SCAN+rVV10", "starting_structure": "a measured one from the Crystallography Open Database"}, "ground_state": {"method": "r²SCAN+rVV10", "program": "dft", "energy_above_hull_meV_per_atom": 272, "magnetic_order": "none"}, "notes_on_the_results": {"notes": ["Every transition is moved up by 0.71 eV, which makes the least direct gap 3.41 eV, as in HSE06. That is also its band gap, to within 0.02 eV.", "The transition across r²SCAN+rVV10's least direct gap, at the zone-boundary point k = (0, 0.5, 0), is allowed: its Kane energy 2|p|²/m is 1.93 eV, as a mean over polarisations.", "Some polarisation reaches 1 per μm at 3.41 eV, and at 4.64 eV all of them do, a spread of 1.24 eV. The first polarisation lies at 27° from c and the last at 32° from c, 57° apart.", "Up to 10 eV, the mean ε₂, smoothed by 0.1 eV, has 5 peaks, of which the lowest in energy and the most prominent are 4.0 at 3.9 eV, 2.2 at 5.9 eV, 1.9 at 6.7 eV and 2.4 at 9.2 eV.", "The mean indices, the absorption, its onsets and the efficiency are from n and k averaged over the three principal polarisations, whose permittivities are the eigenvalues of the complex tensor. The electronic permittivity is the mean of those eigenvalues in the static limit, and so needn't be the mean index squared.", "The remaining notes are on the crystal's structure and ground state.", "Its volume ends 8% smaller than in the measured structure from which it began. The calculation leaves out thermal and zero-point expansion."]}, "run_times": {"this_property": ["HSE06 single point with band energies (56 atoms, 18 k-points, bands at 7 k-points): 35 s on 32 vCPUs (Intel Xeon).", "r²SCAN+rVV10 single point with independent-particle optics (56 atoms, 32 k-points, 225 bands, k·p interpolation between the k-points): 79 s on 16 vCPUs (Intel Xeon).", "r²SCAN+rVV10 single point with independent-particle optics (56 atoms, 32 k-points, 1 k-point for the optics, 79 empty bands): 29 s on 16 vCPUs (AMD EPYC).", "Together these used 47 vCPU-minutes."]}}